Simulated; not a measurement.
{"material": "amorphous Si₈₈Y₁₂ oxide", "family": "silicate glasses and oxynitrides", "design": {"base": "Si", "second": "Y", "second_percent": 12, "third": null, "third_percent": 0, "fourth": null, "fourth_percent": 0, "nitrogen": 0}, "nominal_atomic_percent": {"O": 65.99, "Si": 29.93, "Y": 4.08}, "method": "One cell of this glass, which learned potentials quenched from the melt and DFT then relaxed. One cell's values scatter about the glass's. Springs kept the hot anions from pairing. So fast a quench leaves more disorder than a real glass has, and the composition may really crystallise or unmix. VASP then calculated the cells in r²SCAN+rVV10 at one k-point, without spin. A cell counts as relaxed if no force is over 0.15 eV/Å. A learned potential proposes how the ions follow a strain or a field, and directions in which it slides are pinned. That can leave one cell's modulus a fifth too high. The moduli are Voigt's averages, an upper bound. Neighbours are counted within 1.32 times the cation's usual distance to its three nearest anions, and their means are over the cations. The mean bond length averages each kind of bond's median. The formation energy is from the elements' crystals and molecules, whose runs had their own cutoff and k-meshes, with no correction. The electrons' responses are plain r²SCAN's. The spectrum is of independent electrons on a finer mesh, with the empty bands raised by HSE06's shift. Tauc's line is fitted where α is 30,000 to 200,000 per cm, and no gap is given where it ends well below the cells' lowest transitions. The index is at 633 nm, from ε∞ in a finite field, with that spectrum's dispersion.", "check_against_measurements": {"summary": "Against measurements on dense films and bulk glasses of oxides and oxynitrides, this method's mean error, and its root-mean-square error in a change, were: density 1% low and 5% (45 cases); Young's modulus 18% low and 21% (29 cases); index 1% high and 3% (34 cases); dielectric constant κ 3% low and 37% (76 cases); Tauc gap 13% low and 23% (31 cases, and 1 with no value). Over amorphous materials of all sorts, they were 1% high and 2% for 50 bond lengths, and 1% high and 13% for 53 coordination numbers. No formation energy or thermal conductivity was compared.", "properties": {"density": {"bar": "met", "least_change_taken_as_resolved": "12%"}, "Young's modulus": {"bar": "missed, with an error in a change of 21% (23% among films), against a bar of 11% and 64% for predicting no change", "least_change_taken_as_resolved": "26%"}, "refractive index": {"bar": "missed, with an error in a change of 4.1% among films, against a bar of 3.5% and 19% for predicting no change", "least_change_taken_as_resolved": "7%"}, "dielectric constant κ": {"bar": "missed, with an error in a change of 37% (45% among films), against a bar of 15% and 90% for predicting no change", "least_change_taken_as_resolved": "57%"}, "Tauc gap": {"bar": "missed, with an error in a change of 23%, against a bar of 9% and 39% for predicting no change", "least_change_taken_as_resolved": "26%"}, "mean bond length": {"bar": "missed, with an error in a change of 2.7% among films, against a bar of 2% and 22% for predicting no change", "least_change_taken_as_resolved": "4%"}, "mean coordination number": {"bar": "missed, with an error in a change of 13% (15% among films), against a bar of 10% and 69% for predicting no change", "least_change_taken_as_resolved": "17%"}}}, "atoms_in_the_cell": {"O": 66, "Si": 30, "Y": 4}, "density_g_per_cm3": 2.442, "youngs_modulus_gpa": 59.232, "mean_coordination": 4.235, "mean_bond_length_angstrom": 1.732, "formation_energy_ev_per_atom": -3.031, "static_dielectric_constant": 4.676, "refractive_index": 1.501, "tauc_gap_ev": 6.576, "bulk_modulus_gpa": 46.919, "shear_modulus_gpa": 22.966, "electronic_dielectric_constant": 2.225, "hse06_gap_between_levels_at_gamma_ev": 6.193, "failures": [], "structure_from_the_learned_potential": {"cubic_cell_side_angstrom": 11.548, "positions_angstrom": {"O": [[5.964, 2.392, 6.872], [3.825, 7.615, 11.063], [6.433, 4.529, 1.801], [6.981, 5.547, 5.014], [3.473, 1.487, 1.711], [5.963, 7.407, 9.312], [4.011, 8.11, 4.531], [0.108, 7.99, 10.358], [1.535, 6.37, 0.226], [2.934, 0.689, 10.229], [5.436, 6.855, 2.566], [9.919, 4.132, 4.724], [1.726, 4.307, 5.142], [7.579, 2.239, 11.104], [9.458, 9.248, 10.921], [1.043, 2.246, 2.477], [10.463, 5.876, 11.355], [7.747, 1.581, 8.593], [8.206, 4.487, 0.2], [11.424, 0.416, 7.604], [4.142, 1.418, 5.094], [8.235, 0.738, 4.145], [7.208, 11.254, 10.537], [2.849, 10.669, 5.675], [0.9, 2.12, 11.049], [6.167, 6.392, 0.012], [3.282, 6.272, 6.279], [9.43, 10.162, 5.247], [10.206, 5.259, 7.196], [7.868, 2.578, 2.241], [1.646, 10.059, 8.013], [5.594, 2.499, 0.847], [10.61, 3.526, 1.218], [4.802, 10.347, 9.867], [5.701, 7.426, 6.392], [10.095, 10.941, 2.798], [0.263, 5.989, 2.971], [6.129, 8.948, 11.534], [3.467, 5.657, 3.758], [3.835, 11.49, 7.849], [1.443, 0.023, 0.944], [0.523, 11.157, 10.12], [5.134, 11.334, 0.633], [10.228, 3.364, 10.434], [9.222, 6.166, 2.512], [10.697, 0.853, 5.022], [11.101, 2.834, 6.689], [7.947, 8.005, 5.077], [4.355, 3.988, 5.558], [7.953, 6.552, 7.261], [1.581, 1.406, 5.816], [6.412, 2.713, 4.369], [3.955, 5.443, 0.93], [3.005, 7.63, 2.05], [6.945, 4.132, 8.687], [10.157, 7.844, 6.423], [8.476, 3.267, 6.71], [5.392, 1.344, 9.641], [10.356, 8.141, 3.847], [11.086, 7.887, 1.374], [9.557, 7.242, 8.98], [2.264, 0.172, 3.534], [3.687, 8.768, 7.158], [5.934, 0.752, 2.773], [10.228, 0.939, 0.284], [10.654, 9.63, 8.562]], "Si": [[7.133, 1.613, 3.393], [0.059, 7.004, 0.087], [3.026, 6.771, 0.662], [3.958, 7.11, 3.269], [3.134, 5.012, 5.228], [4.138, 7.638, 6.107], [9.641, 11.432, 4.238], [0.034, 1.347, 6.285], [5.174, 2.622, 5.487], [7.013, 1.238, 9.986], [0.287, 10.722, 8.536], [5.498, 5.753, 1.372], [2.741, 0.586, 5.022], [10.256, 8.584, 9.732], [5.425, 7.69, 10.771], [9.825, 4.425, 0.067], [9.468, 8.563, 5.113], [10.904, 2.332, 11.547], [5.893, 10.459, 11.069], [3.028, 10.228, 7.199], [7.262, 2.886, 7.724], [9.575, 6.727, 7.404], [2.003, 1.034, 2.2], [7.114, 3.184, 0.831], [9.919, 3.874, 6.334], [5.013, 1.146, 1.481], [7.088, 6.866, 5.865], [1.511, 0.63, 10.942], [10.594, 6.981, 2.732], [4.238, 0.241, 9.377]], "Y": [[8.074, 4.686, 3.49], [0.346, 3.973, 3.565], [7.441, 5.925, 9.579], [10.602, 10.48, 0.814]]}}, "structure_relaxed_by_dft": {"cubic_cell_side_angstrom": 11.53, "positions_angstrom": {"O": [[5.957, 2.387, 6.854], [3.816, 7.602, 11.045], [6.41, 4.512, 1.804], [6.986, 5.524, 5.001], [3.476, 1.47, 1.72], [5.961, 7.379, 9.287], [3.983, 8.105, 4.534], [0.1, 7.999, 10.326], [1.519, 6.365, 0.21], [2.937, 0.677, 10.231], [5.412, 6.849, 2.564], [9.916, 4.145, 4.71], [1.704, 4.293, 5.135], [7.576, 2.238, 11.08], [9.422, 9.237, 10.914], [1.042, 2.243, 2.452], [10.432, 5.881, 11.323], [7.752, 1.568, 8.565], [8.188, 4.483, 0.214], [11.407, 0.429, 7.599], [4.143, 1.406, 5.079], [8.232, 0.755, 4.168], [7.208, 11.23, 10.518], [2.837, 10.64, 5.671], [0.905, 2.121, 11.027], [6.137, 6.363, 0.01], [3.265, 6.257, 6.281], [9.42, 10.156, 5.254], [10.194, 5.252, 7.194], [7.869, 2.567, 2.237], [1.627, 10.033, 8.002], [5.591, 2.481, 0.845], [10.598, 3.533, 1.225], [4.805, 10.325, 9.843], [5.688, 7.402, 6.368], [10.083, 10.938, 2.809], [0.287, 5.999, 2.959], [6.132, 8.915, 11.511], [3.442, 5.655, 3.754], [3.814, 11.476, 7.84], [1.443, 0.016, 0.947], [0.515, 11.137, 10.106], [5.131, 11.297, 0.631], [10.207, 3.364, 10.422], [9.227, 6.153, 2.493], [10.699, 0.868, 5.015], [11.093, 2.843, 6.689], [7.94, 7.991, 5.068], [4.339, 3.981, 5.536], [7.944, 6.54, 7.248], [1.596, 1.41, 5.823], [6.395, 2.714, 4.349], [3.923, 5.427, 0.947], [2.982, 7.632, 2.044], [6.945, 4.11, 8.677], [10.151, 7.831, 6.408], [8.466, 3.262, 6.681], [5.394, 1.342, 9.621], [10.343, 8.141, 3.834], [11.067, 7.887, 1.361], [9.537, 7.24, 8.969], [2.248, 0.168, 3.537], [3.685, 8.75, 7.166], [5.946, 0.732, 2.765], [10.219, 0.94, 0.289], [10.606, 9.631, 8.542]], "Si": [[7.132, 1.609, 3.392], [0.049, 7.006, 0.07], [3.007, 6.762, 0.659], [3.932, 7.111, 3.266], [3.114, 5.002, 5.222], [4.123, 7.622, 6.106], [9.634, 11.428, 4.252], [0.047, 1.36, 6.283], [5.165, 2.62, 5.472], [7.016, 1.232, 9.962], [0.271, 10.709, 8.525], [5.473, 5.736, 1.378], [2.739, 0.578, 5.021], [10.217, 8.586, 9.715], [5.416, 7.666, 10.746], [9.806, 4.428, 0.074], [9.458, 8.557, 5.106], [10.893, 2.334, 0.004], [5.896, 10.428, 11.048], [3.015, 10.204, 7.198], [7.262, 2.874, 7.7], [9.566, 6.721, 7.396], [2.002, 1.024, 2.198], [7.106, 3.175, 0.831], [9.911, 3.877, 6.32], [5.014, 1.127, 1.48], [7.081, 6.848, 5.853], [1.506, 0.624, 10.928], [10.591, 6.984, 2.722], [4.235, 0.242, 9.365]], "Y": [[8.075, 4.678, 3.472], [0.355, 3.975, 3.532], [7.437, 5.9, 9.564], [10.566, 10.46, 0.831]]}}, "run_times": ["melt and quench on the learned potential PET-MAD-S 1.6 (with VASP's single points, to correct its pressure), 6 runs (100 atoms): 4,689 to 6,181 s each on 4 vCPUs (AMD EPYC, Intel Xeon).", "r²SCAN+rVV10 relaxation in VASP, 6 runs (100 atoms): 278 to 622 s each on 16 vCPUs (AMD EPYC, Intel Xeon).", "r²SCAN response to a field in VASP, 4 runs (100 atoms): 1,241 to 2,283 s each on 16 vCPUs (AMD EPYC, Intel Xeon).", "r²SCAN+rVV10 force constants in VASP, 4 runs (100 atoms): 629 to 836 s each on 16 vCPUs (AMD EPYC, Intel Xeon).", "r²SCAN+rVV10 elastic constants in VASP, 5 runs (100 atoms): 908 to 1,884 s each on 16 vCPUs (AMD EPYC, Intel Xeon).", "HSE06 levels in VASP, 4 runs (100 atoms): 142 to 246 s each on 16 vCPUs (AMD EPYC).", "r²SCAN optical spectrum in VASP, 4 runs (100 atoms): 540 to 704 s each on 16 vCPUs (AMD EPYC).", "r²SCAN response to a field in VASP (again, by damped steps, as the Born charges had missed their sum rule), 2 runs (100 atoms): 1,736 to 3,358 s each on 16 vCPUs (AMD EPYC, Intel Xeon).", "r²SCAN+rVV10 elastic constants in VASP, with no result: 735 s on 16 vCPUs (Intel Xeon)."]}